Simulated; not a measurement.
{"formula": "Cu3O2", "space_group": "R-3m", "property": "surface energy and work function", "of": {"face": "(0 1 -1 2)", "terminations": ["O, with 2 Cu at 0.10 Å beneath it as cut", "Cu, with O at 1.25 Å beneath it as cut"]}, "method": {"name": "r²SCAN on a slab", "program": "dft", "known_error": "In our r²SCAN tests on four faces of Fe and Ni, work functions were 0.25 to 1.0 eV too low, and Fe's mean surface energy matched measurement; other magnets' are untested."}, "notes": ["The slab was started in the crystal's magnetic order, and no other was tried at the face.", "The surface stress is rough: in our test on one face of a metal, it went from 0.8 to 1.9 N/m with the mesh and the thickness.", "The cut breaks 25.8 Cu–Cu (2.71 to 2.92 Å) and 4.3 Cu–O (1.81 Å) bonds per nm², for the two new faces together.", "The slab's two sides differ, so its energy and stress are their means, and any pair of numbers is in the order of the terminations.", "The slab is bare and stoichiometric. A learned potential (PET-OMat) chose its cut and starting positions, from which r²SCAN relaxed it, with its middle held. A reconstruction may have been missed, and no other thickness was tried.", "The remaining notes are on the crystal's structure and ground state.", "r²SCAN binds monovalent Cu in oxides too weakly against divalent Cu and the metal, by about 0.1 eV for each Cu atom in our test against measurement. So it makes Cu₂O unstable against CuO and Cu, though the real one is stable.", "Without a U, r²SCAN can turn an insulating oxide or halide with moments into a metal."], "caution": "Some of these results are doubtful; see the notes after them.", "values": {"mean_surface_energy_J_per_m2": 0.49, "work_function_eV": [5.69, 5.67], "mean_tensile_surface_stress_averaged_over_directions_N_per_m": -0.5, "outer_atoms_move_out_from_slab_middle_A": [{"O": -0.03}, {"Cu": -2.26}]}, "structure": {"cell": {"a": 5.843, "c": 6.37}, "sites": [["Cu", "9d", 0.5, 0, 0.5], ["O", "6c", 0, 0, 0.2688]], "relaxed_in": "r²SCAN", "starting_structure": "a calculated one from the Alexandria database", "slab": {"atoms": 20, "thickness_A": 10.8, "surface_cell": {"a": 3.99, "b": 5.84, "gamma": 90.0}}}, "ground_state": {"method": "r²SCAN", "program": "dft", "energy_above_hull_meV_per_atom": 129, "magnetic_order": "ferromagnetic"}, "notes_on_the_results": {"notes": ["Relaxing forms new Cu–O bonds of 1.86 Å in place of severed ones.", "It moves Cu atoms by up to 2.3 Å, so the values are of a face that has rearranged, and may no longer end as it was cut.", "Another cut of this face gives 0.45 J/m².", "The remaining notes are on the crystal's structure and ground state.", "DFT often gives a metal weak moments that the real one lacks, so this one's may not be real."]}, "run_times": {"this_property": ["The learned potential PET-OMat, first guess at the structure, which DFT may not use (5 atoms): 7 s on 4 vCPUs (Intel Xeon).", "The learned potential PET-OMat, screening and relaxations of candidate slabs, 3 runs (at most 96 atoms): from 48 s (1 face) to 8.8 min (12 faces) on 16 vCPUs (AMD EPYC), summing to 11 min.", "r²SCAN relaxation in a fixed cell (20 atoms, 70 k-points, spin-polarised, cell with vacuum, 4 steps): 6 s on one H100 GPU.", "r²SCAN relaxation in a fixed cell (25 atoms, 49 k-points, spin-polarised, cell with vacuum, 5 steps): 1.9 min on 4 vCPUs (Intel Xeon Platinum 8259CL).", "r²SCAN relaxation in a fixed cell, 2 runs (spin-polarised, cell with vacuum, 5 steps): 39 s (20 atoms, 70 k-points) and 2.0 min (40 atoms, 40 k-points) on 16 vCPUs (AMD EPYC).", "r²SCAN single point, 2 runs (spin-polarised, cell with vacuum): 57 s (20 atoms, 140 k-points) and 94 s (40 atoms, 70 k-points) on 16 vCPUs (AMD EPYC).", "r²SCAN single point, 6 runs (spin-polarised): from 49 s (25 atoms, 100 k-points, cell with vacuum) to 3.6 min (20 atoms, 140 k-points, cell with vacuum) on 4 vCPUs, summing to 15 min.", "Together these used 5.3 vCPU-hours and 6 s of an H100.", "These runs were for 4 cuts of its faces together."]}}